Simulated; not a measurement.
{"formula": "AgAlSe2", "space_group": "I-42d", "property": "core-level shift in X-ray photoemission", "of": {"line": "Al 2p", "reference": "aluminium, in space group 225"}, "method": {"name": "r²SCAN without spin–orbit coupling, with a core electron taken out of one atom in a supercell of 64 atoms, and the valence electrons relaxed (ΔSCF). Our own script subtracts the reference crystal's result", "program": "VASP 6.6.1, with our DFT code and pydefect 0.10.1 for a charged supercell's images", "known_error": "In our tests on 31 lines of mostly covalent crystals with a gap and no oxygen or halogen, it missed the measured shifts by 0.3 eV on average, usually too high, and by about 0.9 in diamond, AlN and ZnS, while in ionic oxides most shifts were about 1 eV too high."}, "notes": ["The hole leaves the supercell charged. The screening part includes a correction of +0.29 eV for its periodic images, with the electrons' permittivity of 5.9 to 6.2 that our DFT code gives in r²SCAN.", "Counted from the valence band's top, as the known error's measurements of such crystals are too, a shift tells as much of that top as of the atom's charge. Counted from the Fermi level, as most spectra are, the line would lie higher by up to that top's real distance from the conduction band. The top is r²SCAN's, whose error differs between kinds of state, so a small shift between two crystals with unlike tops may be the functional's.", "A positive shift is a higher binding energy than the reference's. The initial-state part is from the level's depth in the ground state, and the screening part is positive where the hole is screened less well than in the reference. Satellites, vibrations and surfaces are left out.", "The level's depth is from the crystal's own cell, and the screening part from two runs of the supercell with the same settings, with the hole and without. There the hole's atom is a species of its own, and the others may have softer PAW files.", "The reference was calculated at its measured structure.", "The remaining notes are on the crystal's structure and ground state.", "r²SCAN puts Cu's and Ag's filled d levels too high, so such a compound's gap is typically 0.6 to 1.1 eV too narrow, and can close."], "values": {"binding_energy_from_the_valence_band_top_eV": 73.44, "binding_energy_shift_eV": 0.74, "initial_state_part_eV": -0.16, "screening_part_eV": 0.89, "counted_from": "the valence band's top", "reference_counted_from": "the Fermi level"}, "structure": {"cell": {"a": 6, "c": 10.939}, "sites": [["Ag", "4a", 0, 0, 0], ["Al", "4b", 0, 0, 0.5], ["Se", "8d", 0.2876, 0.25, 0.125]], "relaxed_in": "r²SCAN", "starting_structure": "a measured one from the Crystallography Open Database"}, "ground_state": {"method": "r²SCAN", "program": "our DFT code", "energy_above_hull_meV_per_atom": 0, "magnetic_order": "none"}, "run_times": {"this_property": ["Our DFT code, r²SCAN DFPT permittivity and Born charges with their ground state (8 atoms, 5×5×5 k-mesh, 5×5×5 k-mesh for the density and further k-points of its own for the field's response): 20 s on 16 vCPUs (AMD EPYC).", "pydefect, image-charge correction: 2 s on 4 vCPUs (AMD EPYC).", "Its runs, timed or not, include those on its reference."]}}